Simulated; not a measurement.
{"formula": "Cs2TaCl6", "space_group": "Fm-3m", "property": "electric field gradients and quadrupole couplings", "method": {"name": "r²SCAN+rVV10", "program": "dft", "known_error": "In our tests on 74 crystals, none a known magnet or with a U, 83 quadrupole couplings lay typically 10% from the measured ones, but small ones can be far off, and in four salts with nearly degenerate d orbitals Fe's Mössbauer splittings were mostly 1.6 to 3 times too large."}, "notes": ["The gradients are for atoms at rest. Vzz is the tensor's principal value of largest size. A coupling is the size of eQVzz/h, for the isotope's tabulated quadrupole moment Q (Stone, IAEA, INDC(NDS)-0833, 2021).", "Spin–orbit coupling is left out, which can move the gradients at and beside Ta. In our tests it moved some heavy elements' by next to nothing, and Bi's in Bi₂Se₃ by over half.", "The gradients are those of the magnetic state, whose order, uneven filling of the orbitals or slight distortion can give a site a gradient or an asymmetry that the structure's symmetry forbids. Where it makes a site's atoms differ, the largest is given. An NQR line leaves out the hyperfine field of that order, which would split it.", "The remaining notes are on the crystal's structure and ground state.", "Without a U, the gap in r²SCAN+rVV10 of a compound with moments on an open d shell can be several times too narrow.", "The magnetic orders were compared without spin–orbit coupling, which is strong on Ta, and can change which is lowest.", "r²SCAN+rVV10 can choose the wrong magnetic order, or give one to a crystal that really has none."], "caution": "The crystal's structure or ground state is in some doubt; see the notes after the results.", "structure": {"cell": {"a": 10.217}, "sites": [["Cs", "8c", 0.25, 0.25, 0.25], ["Ta", "4a", 0, 0, 0], ["Cl", "24e", 0.2365, 0, 0]], "relaxed_in": "r²SCAN+rVV10", "starting_structure": "a measured one from the Crystallography Open Database"}, "values": {"sites": {"Cs": {"Vzz_1e21_V_per_m2": -1.31, "asymmetry": 0.0, "isotope": "133Cs", "quadrupole_coupling_size_MHz": 0.109, "highest_NQR_line_MHz": 0.023}, "Ta": {"Vzz_1e21_V_per_m2": -27.4, "asymmetry": 0.0, "isotope": "181Ta", "quadrupole_coupling_size_MHz": 2096, "highest_NQR_line_MHz": 449}, "Cl": {"Vzz_1e21_V_per_m2": 7.62, "asymmetry": 0.39, "Vzz_axis": "along ⟨100⟩ (towards a neighbouring Ta)", "isotope": "35Cl", "quadrupole_coupling_size_MHz": 15.0, "highest_NQR_line_MHz": 7.71}}}, "ground_state": {"method": "r²SCAN+rVV10", "program": "dft", "energy_above_hull_meV_per_atom": 0, "magnetic_order": "ferromagnetic"}, "notes_on_the_results": {"notes": ["By Löwdin's projections, Cl's p orbital along the axis of Vzz holds 1.71 electrons, and the two across it 1.83 each on average. These counts move charge from anions to cations, so they compare only between sites with like neighbours, and to about 0.03 electron. So small an imbalance says little about the gradient.", "The remaining notes are on the crystal's structure and ground state.", "A distortion to a lower symmetry strains the crystal by up to 0.8% and shifts atoms by up to 0.03 Å, which is averaged out in the structure that is given."]}, "run_times": {"this_property": ["r²SCAN+rVV10 single point with electric field gradients (9 atoms, 175 k-points, spin-polarised): 52 s on 4 vCPUs (AMD EPYC).", "r²SCAN+rVV10 single point (9 atoms, 175 k-points, spin-polarised): 73 s on 4 vCPUs (Intel Xeon).", "Together these used 8.3 vCPU-minutes."]}}